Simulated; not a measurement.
{"formula": "Cu2GaAlSe4", "space_group": "I-42m", "property": "point defect", "of": {"defect": "Cu vacancy"}, "method": {"name": "DD-RSH-CAM supercell at one k-point, with the atoms held where r²SCAN left them after a search in PBEsol, and corrected for its size", "program": "VASP 6.6.1, with our DFT code for the band gap and the permittivities, and pydefect 0.10.1 for the correction"}, "notes": ["Charges from +1 to −1 were calculated, in a supercell of 48 atoms whose images lie 10.4 Å apart. There, at one mean-value k-point, away from Γ, VASP relaxed six defect structures with PBEsol, and then, with r²SCAN, the best at each charge that the defect held. A relaxation stops, often at its first step in the second functional, once it is predicted to gain under 4 meV more in the first or 8 meV in the second, and that gain is counted. One that runs out of steps may have up to 50 meV left. The size correction (after Kumagai and Oba) uses a static permittivity of 9.9 to 10.7 by axis.", "A shallow level's depth isn't the hybrid's own, since the model takes its mass and permittivity from the study in r²SCAN.", "The remaining notes are on the crystal's structure and ground state.", "r²SCAN puts Cu's and Ag's filled d levels too high, so such a compound's gap is typically 0.6 to 1.1 eV too narrow, and can close."], "caution": "Some of these results are doubtful; see the notes after them.", "values": {"host_band_gap_eV": 1.91, "stable_charges": [0, -1], "transition_levels": [{"charges": "0/-1", "above_valence_band_eV": 0.08, "below_conduction_band_eV": 1.83, "kind": "shallow acceptor"}]}, "structure": {"cell": {"a": 5.542, "c": 11.294}, "sites": [["Cu", "4d", 0, 0.5, 0.25], ["Ga", "2a", 0, 0, 0], ["Al", "2b", 0, 0, 0.5], ["Se", "8i", 0.2481, 0.2481, 0.3728]], "relaxed_in": "r²SCAN", "starting_structure": "a calculated one from the Alexandria database"}, "ground_state": {"method": "r²SCAN", "program": "our DFT code", "energy_above_hull_meV_per_atom": 13, "magnetic_order": "none"}, "notes_on_the_results": {"notes": ["VASP then ran DD-RSH-CAM on two of the defect's structures and on the perfect cell, with the atoms held. Those are the states that were stable in r²SCAN or might become so, and the hybrid hasn't tested any other charge. The valence-band top is the perfect cell's highest level, moved by r²SCAN's step from its k-point to the true top, and the gap of 1.9 eV is DD-RSH-CAM's by our DFT code. DD-RSH-CAM's share of exact exchange falls from 100% at short range to 12% at long range, which is the inverse of the crystal's electronic permittivity, and is half way between at 0.4 Å. In our tests DD-RSH-CAM gives Cu₂O its measured gap, but makes those of CuCl, CuBr and CuI 0.5 to 0.8 eV too wide.", "As the Fermi level rises through the gap, the defect's charge goes from 0 to −1. (0/−1) is shallow: no deeper state of its hole was found, and a hydrogen-like model with a calculated band mass of 0.62 free-electron masses binds it by roughly 0.077 eV. No positive state was found to be stable in the gap.", "Counting from the valence-band top, the study from r²SCAN's energies, in HSE06's gap of 1.4 eV, has (0/−1) shallow, about 0.077 eV from the valence-band top by a hydrogen-like model.", "At a charge of −1, its 4 nearest Se (at first 2.40 Å away) move about 0.1 Å inwards.", "In DD-RSH-CAM some of the charge is in a band at a charge of 0, so that state is left out.", "These further numbers aren't settled. A state at a charge of 0 isn't counted, since some of the charge is in a band. If it is counted, then by DD-RSH-CAM's own states, at 0 and −1, (0/−1) lies 0.17 eV above the valence-band top. The energy of so spread a hole depends on the cell. At its one k-point, the perfect crystal's highest filled level lies 0.27 eV below the valence-band top, and the hole gains up to 0.22 eV by exchange with itself.", "The remaining notes are on the crystal's structure and ground state.", "Another structure of this formula, one from the Materials Project in space group I-4, lies 12 meV per atom below the crystal."], "on_the_method": {"known_error": "This sort of defect wasn't checked systematically, but donors' levels deeper than 0.1 eV were 0.4 eV from measured ones on average, and anion vacancies' 0.2 eV."}}, "run_times": {"this_property": ["Our DFT code, r²SCAN DFPT permittivity and Born charges with their ground state (8 atoms, 245 k-points, further k-points of its own for the field's response): 50 s on 16 vCPUs (AMD EPYC).", "Our DFT code, RPA@r²SCAN dielectric matrix at one q-point with its ground state (8 atoms, 4 k-points, 723 empty bands, 150 eV screening cutoff): 15 s on 16 vCPUs (AMD EPYC).", "Our DFT code, DD-RSH-CAM single point (8 atoms, 5×5×5 k-mesh): 58 s on 16 vCPUs (AMD EPYC).", "Our DFT code, DD-RSH-CAM's screened stand-in single point with band energies (8 atoms, 5×5×5 k-mesh, bands at 1 k-point): 77 s on 16 vCPUs (AMD EPYC).", "Our DFT code, r²SCAN single point (8 atoms, 75 k-points): 7 s on 4 vCPUs (AMD EPYC).", "Our DFT code, HSE06 single point with band energies (8 atoms, 5×5×5 k-mesh, bands at 1 k-point): 75 s on 16 vCPUs (AMD EPYC).", "Our DFT code, r²SCAN single point with band energies (8 atoms, 147 k-points, bands at 4 k-points): 8 s on 4 vCPUs (AMD EPYC).", "Our DFT code, r²SCAN DFPT Γ-point phonons, permittivity and Born charges with their ground state (8 atoms, 245 k-points, further k-points of its own for the field's response): 2.5 min on 16 vCPUs (Intel Xeon).", "pydefect, finite-size charge corrections, 6 runs: 2 to 3 s each on 4 vCPUs, summing to 13 s.", "Its runs, timed or not, include those on the perfect crystal, and the semilocal search for the defect's structures."]}}